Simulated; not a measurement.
{"formula": "Ti6VNi5", "space_group": "P2/m", "property": "plasma frequency and Fermi velocity", "method": {"name": "r²SCAN", "program": "The DFT code and BoltzTraP2 26.3.1", "known_error": "In our tests on 28 metals, its plasma frequencies missed the measured ones by 13% in the median and were mostly too high, most of all in the magnets Fe and FeSn, at 1.7 and 2.6 times the measured."}, "notes": ["BoltzTraP2 interpolated the bands from 2598 irreducible k-points. The sums over the Fermi surface are at 300 K, without spin–orbit coupling. The plasma frequency is Drude's, unscreened. All electrons are taken to have one mean free path λ, which isn't calculated. Correlations that make electrons heavier are left out.", "These are the figures of the magnetic order that is given, and can change much with that order.", "The remaining notes are on the crystal's structure and ground state.", "A non-collinear magnetic order, of which none was calculated, may be lower.", "r²SCAN can give a metal moments that are too large, or that the real one lacks, and can choose the wrong order."], "structure": {"cell": {"a": 4.358, "b": 5.952, "c": 6.57, "beta": 104.93}, "sites": [["Ti", "2i", 0, 0.2564, 0], ["Ti", "4o", 0.3548, 0.2513, 0.6531], ["V", "1d", 0.5, 0, 0], ["Ni", "1e", 0.5, 0.5, 0], ["Ni", "2m", 0.1048, 0, 0.3135], ["Ni", "2n", 0.1026, 0.5, 0.3188]], "relaxed_in": "r²SCAN", "starting_structure": "a calculated one from the Alexandria database"}, "values": {"plasma_frequency_eV": 2.89, "rms_fermi_velocity_1e5_m_per_s": 2.33, "resistivity_times_mean_free_path_1e-16_ohm_m2": 15.6, "lowest_plasma_frequency_eV": 2.19, "highest_plasma_frequency_eV": 3.22, "resistivity_times_mean_free_path_along_best_axis_1e-16_ohm_m2": 13.3, "resistivity_times_mean_free_path_along_worst_axis_1e-16_ohm_m2": 23.3, "spin_polarisation_of_current_percent": -30}, "ground_state": {"method": "r²SCAN", "program": "dft", "energy_above_hull_meV_per_atom": 49, "magnetic_order": "ferrimagnetic"}, "notes_on_the_results": {"notes": ["The plasma frequency is 3.22 eV along b, 3.15 at 6° from [10−1] and 2.19 at 17° from [101], with a root mean square of 2.89.", "The resistivity times λ is 13.3 × 10⁻¹⁶ Ω m² at 4° from [10−1], 13.5 along b and 23.3 at 20° from [101], with a harmonic mean of 15.6.", "The mean plasma frequency is 1.72 eV for the majority spin and 2.33 eV for the minority spin, which add in squares. In these sums the two spins have 0.56 and 0.25 states per eV and atom, with root-mean-square velocities of 1.66 and 3.38 × 10⁵ m/s. With one relaxation time, the current's spin polarisation is 30%, in favour of the minority spin."]}, "run_times": {"this_property": ["r²SCAN single point with band energies, 14 runs (12 atoms, 540 k-points, spin-polarised): from 36 s (bands at 135 k-points) to 2.1 min (bands at 320 k-points) on 16 vCPUs, summing to 14 min.", "BoltzTraP2, band interpolation and Boltzmann transport, 4 runs (12 atoms): from 6 s (20 bands, 135 irreducible k-points) to 39 s (21 bands, 2,598 irreducible k-points) on 4 vCPUs (Intel Xeon), summing to 61 s.", "Together these used 3.7 vCPU-hours."]}}